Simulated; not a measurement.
{"formula": "KI", "space_group": "Fm-3m", "property": "the gap in a hybrid made for molecules, with unscreened exchange at long range", "method": {"name": "a long-range corrected hybrid, starting from the crystal as relaxed in r²SCAN+rVV10", "program": "dft", "settings": {"hybrid": "CAM-B3LYP"}, "run_in": "CAM-B3LYP", "as_run": ["The DFT code calculated the crystal as relaxed in r²SCAN+rVV10, with no atom moved, in CAM-B3LYP, which has 19% exact exchange at short range and 65% at long range, with parameters fitted to molecules."], "in_general": "CAM-B3LYP (Yanai et al., 2004) and LC-ωPBE (Vydrov and Scuseria, 2006) lack a crystal's screening. Spin–orbit coupling and zero-point motion are left out. Allowing for those, in our tests CAM-B3LYP's gaps were 1 to 3 eV too wide in semiconductors and main-group oxides, and LC-ωPBE's 4 to 5, reaching 5 and 7 with partly filled d shells. CAM-B3LYP was within about 1 eV in alkali halides and alkaline-earth fluorides. The DFT code gives the levels and the moments. Our own scripts find the band edges, taking levels between the k-mesh's points from a like hybrid of shorter range.", "caveats": ["Spin–orbit coupling, which is left out, may narrow this gap. In our tests on 207 iodides, pooled over methods from PBE and r²SCAN to hybrids and G₀W₀, it took 0.2 eV off the gap in the median, and up to 0.5."]}, "notes": ["The DFT code calculated the crystal as relaxed in r²SCAN+rVV10, with no atom moved, in CAM-B3LYP, which has 19% exact exchange at short range and 65% at long range, with parameters fitted to molecules."], "structure": {"cell": {"a": 7.006}, "sites": [["K", "4a", 0, 0, 0], ["I", "4b", 0.5, 0.5, 0.5]], "relaxed_in": "r²SCAN+rVV10", "starting_structure": "a measured one from the Crystallography Open Database"}, "values": {"band_gap_by_CAM-B3LYP_in_eV": 7.73}, "notes_on_the_results": {"notes": ["Band gap (CAM-B3LYP): 7.73 eV, direct, at Γ. Spin–orbit coupling, which is left out, may narrow this gap. In our tests on 207 iodides, pooled over methods from PBE and r²SCAN to hybrids and G₀W₀, it took 0.2 eV off the gap in the median, and up to 0.5. r²SCAN+rVV10's own gap is 4.58 eV, and direct."]}, "run_times": {"this_calculation": ["CAM-B3LYP single point (2 atoms, 4×4×4 k-mesh): 3 s on 16 vCPUs (Intel Xeon)."]}}